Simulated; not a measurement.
{"material": "amorphous SiO₂/largely crystalline HfO₂ with an oxide layer of 50% Eu and 50% Rb", "family": "dipole layers between amorphous silica and largely crystalline hafnia", "design": {"dopant": "Eu", "codopant": "Rb", "share": 50}, "added_cations_1e14_per_cm2": {"Eu": 3.63, "Rb": 3.63}, "method": "Learned potentials made this structure. NEP89 quenched the two films, and PET-MAD relaxed them, and then, with every mass set to 25 u, melted the middle of the stack at 5000 K, held it at 3200 K for 4.5 ps, cooled it to 1400 K in 9 ps and then to 100 K, and relaxed it. r²SCAN in VASP at 420 eV (PAW, Γ point, dipole correction) then relaxed it for up to 12 steps, towards 0.12 eV/Å. Atoms tagged 0 stayed where the potentials put them, and those tagged 2 moved as one body. A threshold shift is the vacuum step of a blank, which is the same stack with a layer of HfO₂, less this stack's. The learned potential is poor for open 4f shells, so it melted Y in place of Eu, and only the DFT relaxation tells the two apart. There Eu is trivalent, with its 4f electrons held in the core, so their levels are left out of the gap. Our DFT code has no PAW file of Eu, Gd or Yb with 4f in the core, so VASP calculated these cells. The undoped ones are our DFT code's.", "check_against_measurements": "This method missed its check: for six elements, differences between mean shifts were 0.32 V off, where 0.25 was allowed and predicting no change gives 0.44. That supports a large change's direction, and not its size. The other quantities are unchecked. No measured shift was compared for Eu. No measured shift was compared for Rb.", "limits": "There is no silicon channel, gate metal or fixed charge, and the layer was put at the interface by hand. The potentials have no explicit long-range electrostatics. PET-MAD's energies favour large dipoles more than r²SCAN's do, so it probably exaggerates differences between layers. The slab's free faces can set its gap. The melt's height is fixed by an assumed volume for each oxide, which the added thickness mostly repeats.", "note": "This is one small glass. Its step scatters from glass to glass by 0.6 to 1.2 V, depending on the layer, so only the mean of many is a prediction. A state's shares are of its weight inside VASP's PAW spheres, and another division would give other shares.", "zero_of_the_shifts": "The blank only adds HfO₂ to HfO₂, which should shift nothing, yet its vacuum step lies 0.26 ± 0.05 V from that of the stack with no layer, for an unknown cause. So the zero of these shifts is unsure by about that much, and those from the blank were mostly more negative than the measured ones.", "threshold_shift_of_all_cells_V": {"mean": -1.35, "standard_error": 0.097, "cells": 124, "mean_from_the_stack_with_no_layer": -1.085}, "r2SCAN": {"vacuum_step_hafnia_less_silica_eV": -0.958, "slab_gap_eV": 3.77, "highest_filled_state_shares": {"O": 0.84, "Si": 0.0, "Hf": 0.03, "Eu": 0.13, "Rb": 0.0}, "lowest_empty_state_shares": {"O": 0.17, "Si": 0.0, "Hf": 0.83, "Eu": 0.0, "Rb": 0.0}, "threshold_shift_V": -0.567, "largest_force_left_eV_per_angstrom": 0.474, "dopants": {"Eu": {"effective_coordination_number": 5.28, "oxygen_bond_angstrom": 2.289, "share_of_its_oxygens_on_Si": 0.37, "share_of_its_oxygens_on_Hf": 0.68}, "Rb": {"effective_coordination_number": 7.41, "oxygen_bond_angstrom": 2.989, "share_of_its_oxygens_on_Si": 0.82, "share_of_its_oxygens_on_Hf": 0.36}}, "Si_O_Si_bridges": 43, "oxygens_on_one_Si": 11, "O_O_bonds": 0}, "structure_from_the_learned_potentials": {"cell_angstrom": [10.5, 10.5, 29.0], "elements": "O Si Si O O O Si O O O O Si O Si Si O Si Si O O O Si Si O O O O O O O O O Si O O O Si Si O O O Si O O O O Si O Si O Si O O O O Si O O Si Si O O Si Si O O Si O Si O O O Hf O O Hf O O Hf O O O Hf Hf Hf O O Hf O O Hf O O Hf O O O Hf O O O O O O Hf Hf O O O O O O O O O O O Hf Hf O O O O O O Hf Hf O O Hf O O Hf Hf Hf O O O O Hf O Hf Hf Hf O Eu Rb O O O O Rb O Eu Rb Rb Eu Eu O O", "tags": "1101111001111010111110111011011110010100000000110000011001111100100100001221221122211221221112221111111221112112122212211121221222112222211112211111111111111111", "positions_angstrom": [[1.472, 2.441, 9.487], [1.744, 8.043, 9.446], [0.545, 3.571, 8.826], [0.556, 2.534, 11.947], [0.036, 4.631, 9.948], [8.401, 3.148, 12.068], [4.666, 2.284, 11.489], [4.433, 6.752, 5.239], [5.133, 9.379, 5.735], [9.541, 9.61, 10.622], [4.868, 5.516, 9.479], [10.051, 6.095, 10.538], [9.241, 0.72, 12.636], [8.955, 9.348, 6.876], [4.527, 8.605, 14.229], [5.259, 4.156, 5.295], [9.99, 2.829, 16.597], [9.381, 9.591, 12.271], [9.988, 1.548, 15.631], [5.277, 1.916, 10.004], [7.049, 5.391, 12.551], [8.358, 6.497, 8.129], [3.499, 10.044, 11.48], [5.733, 3.298, 12.209], [3.201, 3.038, 11.395], [4.256, 7.725, 7.677], [8.682, 6.474, 9.701], [9.87, 6.029, 12.105], [6.817, 6.023, 8.053], [4.468, 0.927, 12.304], [0.004, 8.817, 13.097], [7.991, 8.815, 12.589], [5.682, 0.419, 9.482], [9.848, 2.943, 7.852], [9.446, 10.3, 8.09], [3.626, 9.231, 12.938], [4.066, 5.213, 5.673], [1.864, 2.158, 11.036], [5.896, 3.523, 7.706], [5.955, 1.586, 5.78], [10.474, 4.151, 5.562], [6.244, 3.152, 6.16], [1.408, 8.662, 7.913], [2.59, 8.597, 5.672], [10.284, 9.016, 5.95], [8.441, 7.936, 7.45], [7.116, 4.05, 11.663], [9.322, 1.624, 10.142], [6.064, 0.06, 6.394], [7.864, 3.404, 5.973], [1.165, 8.214, 6.38], [2.559, 4.74, 5.226], [1.379, 4.453, 7.729], [7.261, 0.069, 9.678], [2.223, 0.62, 11.31], [1.242, 4.994, 6.177], [0.971, 6.608, 6.208], [2.559, 6.626, 9.273], [9.515, 2.024, 11.716], [8.893, 0.15, 9.584], [4.759, 9.91, 10.347], [7.011, 4.217, 10.044], [9.262, 3.897, 6.637], [3.867, 6.323, 8.466], [2.574, 8.859, 10.551], [5.434, 0.229, 7.893], [4.122, 8.143, 6.078], [0.448, 7.374, 10.119], [6.134, 4.733, 8.767], [9.126, 5.378, 7.279], [7.634, 10.082, 6.236], [3.843, 5.244, 7.272], [1.257, 2.416, 18.826], [5.405, 7.663, 21.958], [5.403, 10.386, 21.764], [8.803, 0.182, 19.333], [8.904, 7.662, 21.956], [7.156, 5.176, 23.719], [7.418, 5.132, 16.79], [2.894, 1.208, 19.758], [8.907, 10.386, 21.765], [0.154, 2.736, 23.769], [8.904, 3.883, 23.346], [8.824, 3.357, 19.852], [3.291, 7.926, 17.437], [3.653, 5.177, 23.719], [8.902, 2.412, 21.956], [1.583, 9.918, 19.39], [3.653, 7.985, 23.771], [7.154, 2.735, 23.774], [4.465, 1.942, 18.718], [3.739, 6.182, 20.124], [3.379, 8.935, 19.422], [8.906, 9.132, 23.348], [0.155, 7.984, 23.771], [0.155, 10.427, 23.722], [5.351, 8.176, 17.928], [1.871, 5.433, 19.589], [5.428, 3.368, 19.579], [8.27, 6.955, 17.728], [5.564, 0.315, 18.759], [7.64, 1.662, 20.098], [0.283, 3.949, 19.79], [0.153, 5.177, 23.719], [1.905, 3.882, 23.346], [5.687, 5.39, 14.152], [5.369, 5.397, 17.568], [5.728, 9.434, 14.91], [7.154, 10.425, 23.721], [2.46, 6.14, 17.729], [2.803, 3.752, 18.943], [8.906, 5.136, 21.762], [9.479, 2.34, 18.167], [1.905, 10.385, 21.764], [5.405, 5.137, 21.763], [5.405, 2.412, 21.959], [3.46, 8.265, 15.466], [5.405, 3.883, 23.346], [7.154, 6.548, 22.246], [7.675, 4.51, 18.826], [8.51, 10.206, 17.436], [6.369, 4.05, 15.482], [1.905, 2.411, 21.956], [4.02, 2.302, 16.885], [3.654, 2.736, 23.772], [3.654, 1.296, 22.247], [5.582, 5.275, 19.543], [7.155, 7.984, 23.773], [1.903, 5.136, 21.763], [1.905, 9.132, 23.347], [0.096, 1.165, 20.158], [3.83, 4.875, 14.603], [0.153, 6.547, 22.245], [5.405, 9.133, 23.348], [0.153, 1.296, 22.246], [1.904, 7.663, 21.955], [3.654, 10.426, 23.722], [10.163, 9.117, 19.525], [9.057, 4.1, 16.239], [8.85, 7.463, 19.511], [5.035, 7.212, 13.566], [7.153, 1.297, 22.248], [3.654, 6.548, 22.245], [5.456, 9.147, 19.652], [7.531, 9.105, 19.759], [10.364, 9.941, 16.299], [6.261, 7.668, 10.925], [0.146, 6.546, 20.08], [1.54, 8.785, 17.594], [1.041, 3.298, 16.94], [7.054, 6.592, 20.201], [2.13, 6.729, 12.805], [7.098, 6.531, 15.272], [8.844, 7.214, 13.69], [7.09, 1.462, 14.516], [2.624, 1.363, 14.548], [3.513, 4.381, 16.64], [7.175, 8.591, 16.436], [1.151, 0.646, 17.859], [9.095, 8.472, 15.444]]}, "structure_after_r2SCAN": {"cell_angstrom": [10.5, 10.5, 29.0], "elements": "O Si Si O O O Si O O O O Si O Si Si O Si Si O O O Si Si O O O O O O O O O Si O O O Si Si O O O Si O O O O Si O Si O Si O O O O Si O O Si Si O O Si Si O O Si O Si O O O Hf O O Hf O O Hf O O O Hf Hf Hf O O Hf O O Hf O O Hf O O O Hf O O O O O O Hf Hf O O O O O O O O O O O Hf Hf O O O O O O Hf Hf O O Hf O O Hf Hf Hf O O O O Hf O Hf Hf Hf O Eu Rb O O O O Rb O Eu Rb Rb Eu Eu O O", "tags": "1101111001111010111110111011011110010100000000110000011001111100100100001221221122211221221112221111111221112112122212211121221222112222211112211111111111111111", "positions_angstrom": [[1.431, 2.4, 9.467], [1.725, 8.021, 9.418], [0.545, 3.571, 8.826], [0.478, 2.443, 11.932], [0.042, 4.621, 9.953], [8.362, 3.195, 12.035], [4.61, 2.246, 11.465], [4.433, 6.752, 5.239], [5.133, 9.379, 5.735], [9.631, 9.645, 10.675], [4.868, 5.511, 9.481], [10.042, 6.079, 10.522], [8.951, 0.746, 12.549], [8.955, 9.348, 6.876], [4.348, 8.327, 14.042], [5.259, 4.156, 5.295], [9.672, 2.542, 16.245], [9.343, 9.634, 12.324], [9.695, 1.306, 15.243], [5.314, 1.88, 10.021], [6.967, 5.403, 12.395], [8.358, 6.497, 8.129], [3.457, 10.004, 11.43], [5.637, 3.348, 12.148], [3.147, 2.988, 11.339], [4.256, 7.725, 7.677], [8.671, 6.461, 9.703], [9.872, 6.007, 12.09], [6.817, 6.023, 8.053], [4.43, 0.89, 12.287], [-0.003, 9.224, 13.364], [8.027, 8.71, 12.501], [5.698, 0.384, 9.48], [9.848, 2.943, 7.852], [9.446, 10.3, 8.09], [3.514, 9.153, 12.849], [4.066, 5.213, 5.673], [1.798, 2.11, 11.017], [5.896, 3.523, 7.706], [5.955, 1.586, 5.78], [10.474, 4.151, 5.562], [6.244, 3.152, 6.16], [1.408, 8.662, 7.913], [2.59, 8.597, 5.672], [10.284, 9.016, 5.95], [8.441, 7.936, 7.45], [7.069, 4.034, 11.588], [9.249, 1.638, 10.1], [6.064, 0.06, 6.394], [7.864, 3.404, 5.973], [1.165, 8.214, 6.38], [2.559, 4.74, 5.226], [1.379, 4.453, 7.729], [7.267, -0.032, 9.684], [2.183, 0.582, 11.292], [1.242, 4.994, 6.177], [0.971, 6.608, 6.208], [2.546, 6.607, 9.255], [9.412, 2.018, 11.683], [8.908, 0.117, 9.601], [4.734, 9.896, 10.321], [7.027, 4.147, 9.98], [9.262, 3.897, 6.637], [3.867, 6.323, 8.466], [2.551, 8.868, 10.477], [5.434, 0.229, 7.893], [4.122, 8.143, 6.078], [0.435, 7.356, 10.105], [6.134, 4.733, 8.767], [9.126, 5.378, 7.279], [7.634, 10.082, 6.236], [3.843, 5.244, 7.272], [0.903, 2.02, 18.488], [5.03, 7.226, 21.556], [5.029, 9.949, 21.362], [8.482, -0.197, 18.894], [8.53, 7.225, 21.554], [6.782, 4.739, 23.317], [7.066, 4.778, 16.48], [2.55, 0.788, 19.398], [8.532, 9.948, 21.363], [-0.221, 2.298, 23.367], [8.53, 3.446, 22.944], [8.458, 2.956, 19.488], [2.978, 7.496, 17.165], [3.279, 4.74, 23.318], [8.528, 1.974, 21.554], [1.238, 9.52, 18.986], [3.279, 7.548, 23.369], [6.779, 2.298, 23.373], [4.112, 1.514, 18.345], [3.364, 5.752, 19.746], [3.026, 8.52, 19.108], [8.531, 8.695, 22.946], [-0.22, 7.547, 23.369], [-0.219, 9.99, 23.32], [4.994, 7.652, 17.707], [1.496, 5.0, 19.219], [5.046, 2.957, 19.19], [7.956, 6.51, 17.45], [5.158, -0.149, 18.367], [7.287, 1.238, 19.694], [-0.08, 3.537, 19.455], [-0.221, 4.74, 23.318], [1.53, 3.445, 22.944], [5.373, 5.094, 13.847], [4.995, 4.981, 17.216], [5.542, 9.142, 14.72], [6.78, 9.988, 23.32], [2.051, 5.751, 17.394], [2.444, 3.327, 18.606], [8.532, 4.699, 21.36], [9.16, 2.02, 17.802], [1.531, 9.948, 21.363], [5.03, 4.7, 21.361], [5.03, 1.974, 21.557], [3.254, 7.903, 15.227], [5.03, 3.446, 22.944], [6.779, 6.11, 21.844], [7.277, 4.094, 18.49], [8.228, 10.007, 16.993], [6.08, 3.729, 15.099], [1.53, 1.974, 21.555], [3.697, 1.885, 16.52], [3.28, 2.298, 23.37], [3.28, 0.859, 21.846], [5.225, 4.862, 19.171], [6.78, 7.547, 23.371], [1.529, 4.699, 21.361], [1.53, 8.695, 22.945], [-0.254, 0.746, 19.771], [3.519, 4.634, 14.244], [-0.221, 6.11, 21.843], [5.031, 8.696, 22.946], [-0.222, 0.859, 21.844], [1.529, 7.226, 21.553], [3.28, 9.989, 23.321], [9.812, 8.717, 19.098], [8.748, 3.83, 15.922], [8.52, 7.064, 19.19], [4.809, 6.979, 13.27], [6.779, 0.86, 21.846], [3.279, 6.11, 21.843], [5.085, 8.724, 19.349], [7.186, 8.717, 19.21], [10.155, 9.602, 15.753], [6.202, 7.693, 10.815], [-0.208, 6.134, 19.716], [1.276, 8.442, 17.219], [0.729, 2.981, 16.623], [6.683, 6.21, 19.835], [1.95, 6.631, 12.819], [6.666, 6.226, 15.074], [8.441, 6.872, 13.566], [6.763, 1.133, 14.419], [2.197, 0.918, 14.325], [3.105, 3.994, 16.264], [6.847, 8.306, 16.339], [0.826, 0.292, 17.482], [8.827, 7.971, 15.345]]}, "run_times": ["melt and quench of 2 cells with the learned potential PET-MAD, 64 runs (160 atoms): 1,997 to 6,272 s each on 4 vCPUs (AMD EPYC, Intel Xeon).", "r²SCAN relaxation in VASP, 124 runs (160 atoms): 859 to 5,820 s each on 16 vCPUs (AMD EPYC, Intel Xeon).", "HSE06 single point in VASP, 4 runs (160 atoms): 1,174 to 1,704 s each on 16 vCPUs (AMD EPYC).", "r²SCAN relaxation in VASP, with no result as it passed its time limit: 24,004 s on 16 vCPUs (AMD EPYC)."]}